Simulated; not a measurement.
{"formula": "CrSiO3", "space_group": "C2/c", "property": "magnetic ordering temperature, exchange couplings and magnons", "method": {"name": "r²SCAN+U (U = 1 eV on Cr) fit to collinear orders' energies, with a classical Monte Carlo", "program": "The DFT code and UppASD 6.0.2", "known_error": "On oxides and fluorides with a U it was mostly too low, and came within a quarter of the measured ordering temperature for 7 of 9 in our first test but only 1 of 11 in a second, where it gave 0.1 to 2 times the measured one, and it was far too high for a ferromagnetic iodide."}, "notes": ["The couplings are from the energies of collinear orders, with the relaxed crystal held. 25 runs were made, in cells of up to 40 atoms. The k-meshes have 45 to 90 points.", "The magnons are from linear spin-wave theory without anisotropy.", "The Curie–Weiss temperature is much rougher than an ordering temperature, and can have the wrong sign where couplings compete.", "A coupling's neighbours are the number of such pairs that an atom of its first site has, on average.", "With the same couplings, quantum spins S would have mean-field and Curie–Weiss temperatures (S + 1)/S times as large as these classical ones.", "With a U the couplings and magnons may still be too strong. Classical spins order too low, which can hide that in the temperature.", "An element's sites are numbered as they come in the structure.", "The remaining notes are on the crystal's structure and ground state.", "In our tests on oxides, the gap in r²SCAN with a U missed measured ones by 0.5 eV on average, and was about as often too wide as too narrow.", "r²SCAN+U can choose the wrong magnetic order, or give one to a crystal that really has none."], "caution": "Some of these results are doubtful; see the notes after them.", "structure": {"cell": {"a": 10.095, "b": 9.217, "c": 5.317, "beta": 111.39}, "sites": [["Cr", "4e", 0, 0.0999, 0.25], ["Cr", "4e", 0, 0.7347, 0.25], ["Si", "8f", 0.2073, 0.4114, 0.2266], ["O", "8f", 0.1202, 0.0955, 0.6495], ["O", "8f", 0.1281, 0.2583, 0.1413], ["O", "8f", 0.1523, 0.4959, 0.4418]], "relaxed_in": "r²SCAN+U (U = 1 eV on Cr)", "starting_structure": "a calculated one from the Open Quantum Materials Database"}, "values": {"neel_temperature_K": 42, "mean_field_temperature_K": 154, "curie_weiss_temperature_K": -157, "model_keeps_the_order": true, "magnon_bandwidth_meV": 23, "fastest_magnon_speed_km_per_s": 7.3, "slowest_magnon_speed_km_per_s": 1.2, "mean_spins_with_what_they_induce_μB": {"Cr1": 4.0, "Cr2": 4.0}, "chief_couplings": [{"pair": "Cr1–Cr2", "distance_Å": 3.07, "neighbours": 2, "spins": "opposed", "J_meV": -16.0}, {"pair": "Cr1–Cr2", "distance_Å": 3.37, "neighbours": 1, "spins": "parallel", "J_meV": -1.3}, {"pair": "Cr1–Cr2", "distance_Å": 5.2, "neighbours": 2, "spins": "parallel", "J_meV": 0.1}, {"pair": "Cr1–Cr2", "distance_Å": 5.68, "neighbours": 2, "spins": "opposed", "J_meV": 0.27}, {"pair": "Cr1–Cr2", "distance_Å": 5.98, "neighbours": 2, "spins": "parallel", "J_meV": 0.03}, {"pair": "Cr1–Cr2", "distance_Å": 6.29, "neighbours": 2, "spins": "parallel", "J_meV": 0.06}, {"pair": "Cr1–Cr1", "distance_Å": 3.23, "neighbours": 2, "spins": "opposed", "J_meV": -7.7}, {"pair": "Cr1–Cr1", "distance_Å": 5.32, "neighbours": 2, "spins": "parallel", "J_meV": -0.11}, {"pair": "Cr1–Cr1", "distance_Å": 5.52, "neighbours": 2, "spins": "opposed", "J_meV": -0.07}, {"pair": "Cr1–Cr1", "distance_Å": 6.84, "neighbours": 4, "spins": "parallel", "J_meV": 0.05}, {"pair": "Cr2–Cr2", "distance_Å": 4.78, "neighbours": 2, "spins": "opposed", "J_meV": -0.41}, {"pair": "Cr2–Cr2", "distance_Å": 5.08, "neighbours": 2, "spins": "opposed", "J_meV": -0.16}, {"pair": "Cr2–Cr2", "distance_Å": 6.51, "neighbours": 2, "spins": "opposed", "J_meV": -0.04}]}, "ground_state": {"method": "r²SCAN+U", "program": "dft", "energy_above_hull_meV_per_atom": 110, "magnetic_order": "antiferromagnetic"}, "notes_on_the_results": {"notes": ["They are fitted to E = −Σ J e·e over pairs of unit vectors, so a positive J favours parallel spins. There are 16 couplings, out to 6.8 Å, which take in those of longer bonds. Of the couplings, 3 are too small to tell from none, and taken as none. The fit has no separate term for one bond within that reach, at 6.84 Å, so its coupling is either missing or taken in by others. The fit misses the energies by 0.02 meV per spin, where those energies span 40 meV per spin.", "All of one atom's couplings add up to: Cr1 +46.0, Cr2 +31.7 meV. In such a sum each counts as positive where it favours this order. In the model, parallel spins lie 40 meV per spin above this order, with the structure held.", "In the model this order is stable against every small turn, so no spiral, canting or other order lies lower.", "The remaining notes are on the crystal's structure and ground state.", "The lowest calculated mixture of competing phases rests on the fitted energy of Cr, with which that metal's compounds are usually off by 0.1 eV for each of its atoms, and seldom by over 0.3. Alloys and other metal-rich compounds of Cr are left out in r²SCAN+U, and one of them might lower the mixture."]}, "run_times": {"this_property": ["r²SCAN+U single point, 25 runs (spin-polarised): from 9 s (20 atoms, 90 k-points) to 48 s (40 atoms, 48 k-points) on 16 vCPUs (AMD EPYC), summing to 9.4 min.", "UppASD, classical Heisenberg Monte Carlo temperature scan with the model's ground state and spin waves (4 spins and 38 couplings per cell, supercells of some thousands of spins): 36 s on 16 vCPUs (AMD EPYC).", "Together these used 2.7 vCPU-hours."]}}